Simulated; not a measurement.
{"formula": "AlTeBr", "space_group": "P2_1/c", "property": "relaxed structure and formation energy", "method": {"name": "r²SCAN+rVV10", "program": "dft", "known_error": "On layered crystals in our tests, it missed measured formation enthalpies by 0.08 eV per atom and volumes by 1.9% on average. Its competing phases and elements may have used any of our builds. Put on one zero, their energies agreed within 0.13 meV per atom in nine of ten, but about one magnetic run in fifty ended in another state."}, "notes": ["The values with spin–orbit coupling rest on a further run, with no atom moved. All the others leave it out.", "The hull is built from a list of measured and predicted phases of these elements, in the same method. Most of those were relaxed by a learned potential and then loosely by DFT, which in a few left the potential's cell as it was.", "The formation energy is relative to fcc Al, trigonal Te and solid Br₂.", "The gap in r²SCAN+rVV10 is typically 20 to 30% too narrow, by our tests.", "With spin–orbit coupling a gap in r²SCAN+rVV10 is usually too narrow, so it needn't be nearer the real one than the gap without."], "values": {"formation_energy_eV_per_atom": -0.86, "energy_above_hull_meV_per_atom": 9, "cohesive_energy_eV_per_atom": 3.44, "band_gap_eV": 3.18, "gap_is_direct": false, "least_direct_gap_eV": 3.2, "density_g_per_cm3": 4.02, "volume_Å3_per_atom": 32.26, "magnetic_order": "none", "formation_energy_with_spin_orbit_eV_per_atom": -0.853, "band_gap_with_spin_orbit_eV": 3.02, "least_direct_gap_with_spin_orbit_eV": 3.04, "dimensions_of_bonding": 2, "is_polar": false, "nearest_neighbours_Å": {"Al–Br": 2.29, "Al–Te": 2.64}, "neighbours": {"Al": "1 Br at 2.29 Å and 3 Te (1 at 2.64 and 2 at 2.66 Å) [AlBrTe₃ tetrahedron, angles 100 to 119°]", "Te": "3 Al (1 at 2.64 and 2 at 2.66 Å)", "Br": "1 Al at 2.29 Å"}, "shortest_distances_of_other_pairs_Å": {"Al–Al": 3.44}, "lowest_mixture_of_other_formulas": [{"formula": "Al2Te3", "space_group": "P2_1/c", "share_of_atoms": 0.556, "formation_energy_eV_per_atom": -0.526, "structure_is_from": "the Materials Project"}, {"formula": "AlBr3", "space_group": "C2/m", "share_of_atoms": 0.444, "formation_energy_eV_per_atom": -1.246, "structure_is_by_analogy": true}], "energy_above_that_mixture_meV_per_atom": -15}, "structure": {"cell": {"a": 7.62, "b": 7.205, "c": 7.91, "beta": 116.94}, "sites": [["Al", "4e", 0.0559, 0.1968, 0.4115], ["Te", "4e", 0.1741, 0.6513, 0.9192], ["Br", "4e", 0.3345, 0.1375, 0.093]], "relaxed_in": "r²SCAN+rVV10", "before_relaxation": {"source": "a calculated one, made by putting other elements into a structure from the Materials Project or the Crystallography Open Database and relaxing it with the learned potential PET-OMat", "space_group": "P2_1/c", "cell": {"a": 8.471, "b": 7.298, "c": 8.026, "beta": 115.86}, "sites": [["Al", "4e", 0.0566, 0.193, 0.4111], ["Te", "4e", 0.1515, 0.6584, 0.9154], ["Br", "4e", 0.3107, 0.1484, 0.0821]]}}, "notes_on_the_results": {"notes": ["DFT reaches this structure both by itself and after a learned potential has taken the relaxation's first steps. No distortion of lower symmetry was looked for, except any that an order of spins or orbitals brings, so the crystal may be unstable against one.", "Through its 3 Te and 1 Br, Al shares an edge with 1 Al, and corners with 4 Al (Al–Te–Al 99 to 108°).", "The strongest bonds, judged by their lengths, form layers, and the shortest contact between those is Br–Br at 3.98 Å.", "The crystal lies 9 meV per atom above another structure of this formula, one from Alexandria in space group Pnnm. That structure has a formation energy of −0.870 eV per atom and 31.8 Å³ per atom, and is listed with 12 atoms in its primitive cell. On its own mesh of k-points, that structure's gap is 3.2 eV in r²SCAN+rVV10.", "The AlBr₃ in the mixture lies 26 meV per atom below a measured form, which is in space group P2_1/c (COD 1557154).", "No moments survive from a start with parallel spins.", "The band gap is indirect, from Γ to a point near k = (0.28, 0.37, −0.34). The least direct gap lies at Γ. Here k is in the reciprocal axes of the conventional cell."]}, "run_times": {"relaxation_and_ground_state": ["r²SCAN+rVV10 single point (12 atoms, 36 k-points, spin-polarised): 5 s on 16 vCPUs (AMD EPYC).", "r²SCAN+rVV10 single point, 2 runs (12 atoms): 7 s (16 k-points) and 14 s (24 k-points, spin-polarised) on 4 vCPUs (AMD EPYC).", "r²SCAN+rVV10 relaxation, 3 runs (12 atoms): from 4 s (16 k-points, 6 steps) to 12 s (5×5×5 k-mesh, 2 steps) on 16 vCPUs, summing to 23 s.", "r²SCAN+rVV10 relaxation (12 atoms, 16 k-points, 5 steps): 13 s on 4 vCPUs (AMD EPYC).", "r²SCAN+rVV10 single point with band energies, 2 runs (12 atoms, 36 k-points): 6 s (bands at 22 k-points) and 8 s (bands at 85 k-points) on 16 vCPUs (Intel Xeon).", "r²SCAN+rVV10+SOC single point with band energies, 2 runs (12 atoms, 16 k-points): 11 s (with a search for the band edges over many further k-points) and 12 s (bands at 13 k-points) on 16 vCPUs (Intel Xeon).", "Together these used 20 vCPU-minutes."]}}